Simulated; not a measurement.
{"formula": "La2Pd9Al16", "space_group": "Immm", "property": "relaxed structure and formation energy", "method": {"name": "r²SCAN", "program": "dft", "known_error": "On alloys and other crystals with few anions or none in our tests, it missed measured formation enthalpies by 0.05 eV per atom and volumes by 1.5% on average. Its competing phases and elements may have used any of our builds. Put on one zero, their energies agreed within 0.13 meV per atom in nine of ten, but about one magnetic run in fifty ended in another state."}, "notes": ["A learned potential took the relaxation's first steps, and DFT finished it. No distortion of lower symmetry was looked for, except any that an order of spins or orbitals brings, so the crystal may be unstable against one.", "The hull is built from a list of measured and predicted phases of these elements, in the same method. Most of those were relaxed by a learned potential and then loosely by DFT, which in a few left the potential's cell as it was.", "In our tests the cohesive energies of 22 transition metals missed by 0.4 eV per atom on average, and a compound carries its elements' errors in proportion.", "The states at the Fermi level are averaged over about 0.1 eV.", "A label such as Pd1 counts that element's sites, in the structure's order.", "The formation energy is relative to double hcp La, fcc Pd (ferromagnetic in r²SCAN, unlike the real metal; the moments lower that metal by about 10 meV per Pd atom) and fcc Al.", "Our list of phases has no other structure of this formula, so none was compared."], "values": {"formation_energy_eV_per_atom": -0.808, "energy_above_hull_meV_per_atom": 0, "cohesive_energy_eV_per_atom": 4.59, "band_gap_eV": 0.0, "states_at_fermi_level_per_eV_per_atom": 0.26, "unenhanced_sommerfeld_coefficient_mJ_per_K2_per_mol_of_atoms": 0.61, "density_g_per_cm3": 6.08, "volume_Å3_per_atom": 16.86, "magnetic_order": "none", "dimensions_of_bonding": 3, "is_polar": false, "nearest_neighbours_Å": {"Pd–Al": 2.49, "La–Pd": 3.31}, "neighbours": {"La": "6 Pd (4 at 3.31 and 2 at 3.45 Å) and 12 Al at 3.34 to 3.63 Å", "Pd1": "8 Al (4 at 2.51 and 4 at 2.62 Å) [cube]", "Pd2": "10 Al (8 at 2.56 to 2.72 and 2 at 3.19 Å) and 2 Pd at 3.00 Å", "Pd3": "8 Al (4 at 2.55, 2 at 2.63 and 2 at 2.74 Å) and 2 La at 3.45 Å", "Pd4": "7 Al at 2.49 to 2.64 Å, 1 Pd at 3.00 Å and 2 La at 3.31 Å", "Al1": "4 Pd (2 at 2.63 and 2 at 2.72 Å) and 7 Al (1 at 2.77, 4 at 2.85 and 2 at 2.88 Å)", "Al2": "6 Pd (2 at 2.60, 2 at 2.62 and 2 at 3.19 Å), 5 Al (4 at 2.92 and 1 at 3.14 Å) and 2 La at 3.39 Å", "Al3": "4 Pd (1 at 2.49, 2 at 2.55 and 1 at 2.56 Å), 7 Al at 2.82 to 3.25 Å and 1 La at 3.36 Å", "Al4": "5 Pd (1 at 2.51, 2 at 2.56 and 2 at 2.68 Å), 7 Al at 2.75 to 3.25 Å and 1 La at 3.42 Å", "Al5": "4 Pd (1 at 2.52, 2 at 2.64 and 1 at 2.74 Å), 5 Al (1 at 2.75, 2 at 2.92 and 2 at 3.01 Å) and 3 La (2 at 3.34 and 1 at 3.63 Å)"}, "lowest_mixture_of_other_formulas": [{"formula": "LaPd2Al5", "space_group": "Immm", "share_of_atoms": 0.593, "formation_energy_eV_per_atom": -0.754, "structure_is_by_analogy": true}, {"formula": "PdAl", "space_group": "P2_13", "share_of_atoms": 0.222, "formation_energy_eV_per_atom": -0.926, "structure_is_from": "the Materials Project"}, {"formula": "Pd2Al3", "space_group": "P-3m1", "share_of_atoms": 0.185, "formation_energy_eV_per_atom": -0.804, "structure_is_from": "the Materials Project"}], "energy_above_that_mixture_meV_per_atom": -6}, "structure": {"cell": {"a": 4.199, "b": 11.779, "c": 18.408}, "sites": [["La", "4i", 0, 0, 0.23], ["Pd", "2a", 0, 0, 0], ["Pd", "4h", 0, 0.2639, 0.5], ["Pd", "4j", 0.5, 0, 0.3785], ["Pd", "8l", 0, 0.3125, 0.3402], ["Al", "4g", 0, 0.3824, 0], ["Al", "4j", 0.5, 0, 0.0853], ["Al", "8l", 0, 0.1198, 0.3957], ["Al", "8l", 0, 0.1724, 0.0805], ["Al", "8l", 0, 0.3055, 0.2033]], "relaxed_in": "r²SCAN", "before_relaxation": {"source": "a guess, made by putting other elements into another crystal's structure, and relaxing or resizing it with learned potentials", "space_group": "Immm", "cell": {"a": 4.22, "b": 11.843, "c": 18.325}, "sites": [["La", "4i", 0, 0, 0.2276], ["Pd", "2a", 0, 0, 0], ["Pd", "4h", 0, 0.2553, 0.5], ["Pd", "4j", 0.5, 0, 0.3782], ["Pd", "8l", 0, 0.3124, 0.3414], ["Al", "4g", 0, 0.3851, 0], ["Al", "4j", 0.5, 0, 0.0836], ["Al", "8l", 0, 0.1184, 0.3944], ["Al", "8l", 0, 0.1738, 0.0794], ["Al", "8l", 0, 0.306, 0.2036]]}}, "notes_on_the_results": {"notes": ["No lower state came from starting with parallel spins."]}, "run_times": {"relaxation_and_ground_state": ["The learned potential PET-MAD, first guess at the structure, which DFT may not use (27 atoms): 14 s on 4 vCPUs (AMD EPYC).", "r²SCAN single point (27 atoms, 24 k-points, spin-polarised): 22 s on 4 vCPUs (AMD EPYC).", "r²SCAN single point, 4 runs (27 atoms): from 7 s (81 k-points, light settings) to 18 s (81 k-points, spin-polarised, light settings) on 16 vCPUs (AMD EPYC), summing to 53 s.", "r²SCAN relaxation, 2 runs (27 atoms): 18 s (80 k-points, 5 steps) and 23 s (216 k-points, 4 steps) on 16 vCPUs (AMD EPYC).", "r²SCAN single point with band energies (27 atoms, 144 k-points, bands at 117 k-points): 45 s on 16 vCPUs (AMD EPYC).", "Together these used 39 vCPU-minutes."]}}